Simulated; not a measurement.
{"formula": "HfZrPd2", "space_group": "Pmc2_1", "property": "orbital make-up of the electronic states", "method": {"name": "r²SCAN, with Löwdin's projections of the states", "program": "our DFT code", "known_error": "In our tests on 61 crystals, our DFT code and VASP agreed within 0.05 eV on a centre and 1 point on a share nine times in ten, but another choice of orbitals often changes a share by 10 to 60% of itself, and typically moves a centre by 0.1 eV, or by 0.3 for an early metal's d and 0.7 for a metal's p."}, "notes": ["Our DFT code projects the states on free atoms' orbitals, made orthogonal by Löwdin's method, and our own script averages over energy, so counts and shares are approximate.", "A shell's centre is the mean energy of the middle 80% of its filled states, over all its element's atoms, and its marks are the means around their 10% and 90% points. Its count includes its share of the bonds, so a formally empty shell has one too.", "Energies are from the Fermi level, and states are counted down to −12 eV, or −17 for Hf 5d and Zr 4d. A shell may have gaps between its marks, so its centre is a mean and needn't be a level. Weight in a distant band can pull a mark far out, and the centre too.", "Densities of states are of both spins, and are converged to about 5%, except beside narrow peaks and in dips. Those at the Fermi level are averaged over about 0.1 eV, so beside a steep edge they take in its tail.", "The rest of the states lies in shells that aren't named, such as most elements' outer s, or in no orbital, as between the atoms. Most metals' empty p shells aren't projected on, so their neighbours' counts and shares take in part of that weight.", "These states are calculated without spin–orbit coupling, which would split Hf 5d."], "caution": "The crystal's structure or ground state is in some doubt; see the notes after the results.", "values": {"filled_shells": {"Hf 5d": {"electrons_per_atom": 2.9, "centre_eV": -2.49, "lower_mark_eV": -5.1, "upper_mark_eV": -0.3}, "Zr 4d": {"electrons_per_atom": 2.9, "centre_eV": -2.39, "lower_mark_eV": -5.1, "upper_mark_eV": -0.3}, "Pd 4d": {"electrons_per_atom": 9.1, "centre_eV": -4.14, "lower_mark_eV": -5.2, "upper_mark_eV": -2.9}}, "states_at_the_fermi_level_per_eV_per_atom": 0.73, "mean_states_per_eV_per_atom_in_ranges_from_the_fermi_level": {"−1.5 to 0 eV": 0.61, "−0.3 to 0 eV": 0.71, "0 to 0.3 eV": 0.94, "0 to 1.5 eV": 0.97}, "shares_at_the_fermi_level_percent": {"Zr 4d": 37, "Hf 5d": 32, "Pd 4d": 10, "the rest": 22}, "states_at_the_fermi_level_per_eV_per_atom_of_its_element": {"Hf 5d": 0.92, "Zr 4d": 1.08, "Pd 4d": 0.14}}, "structure": {"cell": {"a": 4.419, "b": 5.401, "c": 6.285}, "sites": [["Hf", "2a", 0, 0.1038, 0], ["Zr", "2b", 0.5, 0.3974, 0.3545], ["Pd", "2a", 0, 0.4034, 0.6328], ["Pd", "2b", 0.5, 0.0895, 0.7228]], "relaxed_in": "r²SCAN", "starting_structure": "a guess, made by putting other elements into another crystal's structure, and relaxing or resizing it with learned potentials"}, "ground_state": {"method": "r²SCAN", "program": "our DFT code", "energy_above_hull_meV_per_atom": 16, "magnetic_order": "none"}, "notes_on_the_results": {"notes": ["Within 1.5 eV of the Fermi level the density of states, per eV and atom and averaged over about 0.1 eV, is highest (1.26) at +1.15 eV. Within 1.5 eV of the Fermi level it is lowest (0.44) at the lower end of that range.", "The remaining notes are on the crystal's structure and ground state.", "Another structure of this formula, one from OQMD in space group Amm2, lies 16 meV per atom below the crystal."]}, "run_times": {"this_property": ["Our DFT code, r²SCAN single point with density of states (8 atoms, 336 k-points, 1,980-point k-mesh for the density of states): 47 s on 16 vCPUs (AMD EPYC)."]}}